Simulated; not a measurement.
{"formula": "InTaF6", "space_group": "R-3m", "property": "refractive index and optical absorption", "method": {"name": "r²SCAN by independent particles, moved to HSE06's gap, without excitons, local fields, phonons or spin–orbit coupling", "program": "dft", "known_error": "In our tests on 54 crystals with direct gaps over 1.2 eV, it missed the refractive index measured below the gap by 3% on average, while Abbe numbers were about a quarter too high, and absorption near the edge was often only half the measured."}, "notes": ["The onsets share the error of HSE06's gap. We have no test on such crystals, and in our tests on other compounds of early transition metals HSE06 was usually wider than the measured gap, mostly an edge of absorption, by 0.4 to 1.0 eV.", "Coordinates of k are in the reciprocal axes of the conventional cell.", "The remaining notes are on the crystal's structure and ground state.", "The gap of a halide in r²SCAN is typically 25 to 35% too narrow, by our tests.", "With spin–orbit coupling a gap in r²SCAN is usually too narrow, so it needn't be nearer the real one than the gap without."], "caution": "Some of these results are doubtful; see the notes after them.", "values": {"refractive_index_at_long_wavelengths": 1.66, "electronic_permittivity": 2.75, "refractive_index_at_589_nm": 1.69, "refractive_index_at_589_nm_by_polarisation": {"across c": 1.68, "along c": 1.71}, "birefringence_at_long_wavelengths": 0.03, "birefringence_at_589_nm": 0.034, "abbe_number": 31, "onset_of_direct_absorption_at_1_per_μm_eV": 4.95, "onset_above_band_gap_eV": 0.14, "onset_of_direct_absorption_at_10_per_μm_eV": 5.17, "direct_absorption_at_589_nm_per_μm": 0, "efficiency_of_an_ideal_solar_cell_0.5_μm_thick_by_direct_absorption_percent": 0.0}, "structure": {"cell": {"a": 7.703, "c": 7.903}, "sites": [["In", "3a", 0, 0, 0], ["Ta", "3b", 0, 0, 0.5], ["F", "18h", 0.1157, 0.8843, 0.6419]], "relaxed_in": "r²SCAN", "starting_structure": "a calculated one from the Alexandria database"}, "ground_state": {"method": "r²SCAN", "program": "dft", "energy_above_hull_meV_per_atom": 6, "magnetic_order": "none"}, "notes_on_the_results": {"notes": ["Every transition is moved up by 0.80 eV, which makes the least direct gap 4.92 eV, as in HSE06. The band gap in HSE06 is 4.82 eV, and without phonons nothing is absorbed between the two.", "The transition across r²SCAN's least direct gap, at the zone-boundary point k = (0, 1, 0.5), is weak: its Kane energy 2|p|²/m is 0.48 eV, as a mean over polarisations (0.00 across c and 1.4 along c). The first transition at that point whose mean Kane energy is 1 eV or more lies 1.44 eV higher.", "Some polarisation reaches 1 per μm at 4.92 eV, and at 5.06 eV all of them do, a spread of 0.15 eV. By axis, it is first reached at 5.06 eV across c and 4.92 eV along c.", "Up to 12 eV, the mean ε₂, smoothed by 0.1 eV, has 8 peaks, of which the lowest in energy and the most prominent are 1.5 at 5.3 eV, 4.5 at 6.6 eV, 3.1 at 7.2 eV and 7.0 at 8.6 eV.", "Spin–orbit coupling, which is left out, narrows the least direct gap by 0.13 eV, and may move the onsets by as much.", "The remaining notes are on the crystal's structure and ground state.", "The crystal lies 6 meV per atom above another structure of this formula, one built by analogy with a form of InTaCl₆, in space group P1."]}, "run_times": {"this_property": ["HSE06 single point with band energies (8 atoms, 54 k-points, bands at 2 k-points): 11 s on 16 vCPUs (AMD EPYC).", "r²SCAN single point with independent-particle optics (8 atoms, 128 k-points, 67 bands, k·p interpolation between the k-points): 26 s on 4 vCPUs (AMD EPYC).", "r²SCAN single point with independent-particle optics (8 atoms, 128 k-points, 1 k-point for the optics, 21 empty bands): 8 s on 4 vCPUs (AMD EPYC).", "Together these used 5.2 vCPU-minutes."]}}